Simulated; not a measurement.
{"formula": "LaRu2Zn3", "space_group": "P6/mmm", "property": "orbital make-up of the electronic states", "method": {"name": "r²SCAN, with Löwdin's projections of the states", "program": "our DFT code", "known_error": "In our tests on 61 crystals, our DFT code and VASP agreed within 0.05 eV on a centre and 1 point on a share nine times in ten, but another choice of orbitals often changes a share by 10 to 60% of itself, and typically moves a centre by 0.1 eV, or by 0.3 for an early metal's d and 0.7 for a metal's p."}, "notes": ["Our DFT code projects the states on free atoms' orbitals, made orthogonal by Löwdin's method, and our own script averages over energy, so counts and shares are approximate.", "A shell's centre is the mean energy of the middle 80% of its filled states, over all its element's atoms, and its marks are the means around their 10% and 90% points. Its count includes its share of the bonds, so a formally empty shell has one too.", "In our tests against measurement (in arXiv:1505.05245 and arXiv:2007.11150), r²SCAN put the d states of Zn and Cd 1.6 to 3.2 eV too high.", "Energies are from the Fermi level, and states are counted down to −12 eV, or −17 for La 5d and Zn 3d. A shell may have gaps between its marks, so its centre is a mean and needn't be a level. Weight in a distant band can pull a mark far out, and the centre too.", "Densities of states are of both spins, and are converged to about 5%, except beside narrow peaks and in dips. Those at the Fermi level are averaged over about 0.1 eV, so beside a steep edge they take in its tail.", "The rest of the states lies in shells that aren't named, such as most elements' outer s, or in no orbital, as between the atoms. Most metals' empty p shells aren't projected on, so their neighbours' counts and shares take in part of that weight.", "The d shell of La is wide enough to take in part of the neighbours' states, so its weight in the filled states and at the Fermi level can be too high.", "The f shell of La is empty in the free atom, so its count is mixed in from other states, and its weight in the filled states and at the Fermi level depends much on the projection."], "structure": {"cell": {"a": 5.273, "c": 4.264}, "sites": [["La", "1a", 0, 0, 0], ["Ru", "2c", "1/3", "2/3", 0], ["Zn", "3g", 0.5, 0, 0.5]], "relaxed_in": "r²SCAN", "starting_structure": "a calculated one from the Alexandria database"}, "values": {"filled_shells": {"La 5d": {"electrons_per_atom": 2.4, "centre_eV": -2.64, "lower_mark_eV": -6.2, "upper_mark_eV": -0.4}, "La 4f": {"electrons_per_atom": 0.2, "centre_eV": -1.69, "lower_mark_eV": -4.1, "upper_mark_eV": -0.3}, "Ru 4d": {"electrons_per_atom": 7.7, "centre_eV": -1.91, "lower_mark_eV": -4.0, "upper_mark_eV": -0.5}, "Zn 3d": {"electrons_per_atom": 9.9, "centre_eV": -7.3, "lower_mark_eV": -7.8, "upper_mark_eV": -6.9}}, "states_at_the_fermi_level_per_eV_per_atom": 0.64, "mean_states_per_eV_per_atom_in_ranges_from_the_fermi_level": {"−1.5 to 0 eV": 0.91, "−0.3 to 0 eV": 0.64, "0 to 0.3 eV": 0.93, "0 to 1.5 eV": 0.65}, "shares_at_the_fermi_level_percent": {"Ru 4d": 60, "La 5d": 16, "La 4f": 2, "Zn 3d": 1, "the rest": 21}, "states_at_the_fermi_level_per_eV_per_atom_of_its_element": {"La 5d": 0.61, "La 4f": 0.079, "Ru 4d": 1.15, "Zn 3d": 0.018}}, "ground_state": {"method": "r²SCAN", "program": "our DFT code", "energy_above_hull_meV_per_atom": 90, "magnetic_order": "none"}, "notes_on_the_results": {"notes": ["Within 1.5 eV of the Fermi level the density of states, per eV and atom and averaged over about 0.1 eV, is highest (1.31) at −0.80 eV. Within 1.5 eV of the Fermi level it is lowest (0.43) at +1.15 eV."]}, "run_times": {"this_property": ["Our DFT code, r²SCAN single point with density of states (6 atoms, 8×8×8 k-mesh, 3,600-point k-mesh for the density of states): 30 s on 4 vCPUs (AMD EPYC)."]}}